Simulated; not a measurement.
{"formula": "K2CuBr2Cl2", "space_group": "Fmmm", "property": "magnetic ground state among collinear orders", "method": {"name": "r²SCAN+U+rVV10 (U = 3 eV on Cu)", "program": "dft", "known_error": "It can choose the wrong order, or give one to a crystal that really has none, and on three antiferromagnets of divalent Cu in our tests, r²SCAN with a U made the strongest coupling 1.3 to 1.9 times the measured one. Its competing phases and elements may have used any of our builds. Put on one zero, their energies agreed within 0.13 meV per atom in nine of ten, but about one magnetic run in fifty ended in another state."}, "notes": ["The moments are spins alone, and a site's is that within a sphere whose radius is about 0.4 of its atom's shortest bond.", "In our tests on five chlorides and bromides, the gap in r²SCAN with a U was up to 1.5 eV too narrow."], "caution": "Some of these results are doubtful; see the notes after them.", "structure": {"cell": {"a": 8.181, "b": 9.469, "c": 10.754}, "sites": [["K", "8f", 0.25, 0.25, 0.25], ["Cu", "4a", 0, 0, 0], ["Br", "8h", 0, 0.259, 0], ["Cl", "8i", 0, 0, 0.2099]], "relaxed_in": "r²SCAN+U+rVV10 (U = 3 eV on Cu)", "starting_structure": "a calculated one from the Alexandria database"}, "values": {"magnetic_order": "antiferromagnetic", "kind_of_order_is_decided_in_this_method": true, "net_moment_μB_per_formula_unit": 0.0, "site_moments_μB": {"Cu": [0.5, -0.5], "Br": [0.09, -0.09], "Cl": [0.08, -0.08]}, "list_of_orders": [{"order": "the ground state's order (spins opposed in none of the Cu–Cu pairs at 6.26 Å and all at 6.76 Å)", "energy_meV_per_magnetic_atom": -14.2}, {"order": "spins opposed in all of the Cu–Cu pairs at 6.26 Å and none at 6.76 Å", "energy_meV_per_magnetic_atom": -14.1}, {"order": "spins opposed in half of the Cu–Cu pairs at 6.26 Å and half at 6.76 Å", "energy_meV_per_magnetic_atom": -9.4}, {"order": "parallel spins", "energy_meV_per_magnetic_atom": 0}]}, "ground_state": {"method": "r²SCAN+U+rVV10", "program": "dft", "energy_above_hull_meV_per_atom": 18}, "notes_on_the_results": {"notes": ["By their coarse meshes of k-points, the list's energies can be several meV off.", "Spins are parallel out to 6.26 Å, and opposed in all of the Cu–Cu pairs at 6.76 Å and in all at 7.16 Å. The spins form alternating (001) layers, 5.4 Å apart. With its spins parallel, the net moment is 1.00 μB per formula unit, which counts the spin outside the spheres too.", "This is the lowest state found from six collinear starts. The list's distances and energies, per Cu, are from rougher runs with fewer k-points, on the structure relaxed from parallel spins. With the full k-points, and relaxed only where that promised a gain, this state lies 14.2 meV per Cu below parallel spins. Relaxing this order promised next to no gain, so its structure is the one to which the parallel start relaxed. The list leaves out further states, from +0.1 up.", "By our own fit to the orders' energies, the couplings compete. So a non-collinear order, which this search leaves out, may be lower.", "The electrons with a U may settle in several states, and this is the lowest that a search found in this cell."]}}